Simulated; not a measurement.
{"formula": "SrGd2O4", "space_group": "Fd-3m", "property": "electronic permittivity and Born charges", "method": {"name": "HSE06 perturbation theory, with the ions held, on the structure from r²SCAN, in its magnetic order and averaged over that order's domains", "program": "dft", "known_error": "In our tests of HSE06 on 15 magnetic insulators, beside four in which it gave no value or didn't finish, the electronic permittivity was typically 6% from the measured one, and no crystal's mean error was much over 10%, except in two compounds of Eu, whose values were 20 and 51% too high."}, "notes": ["The indices and the reflectance, at normal incidence, hold well below the gap and above the vibrations, and the polarisability is by Clausius and Mossotti's relation.", "Tensors have x along a and y in the plane of a and b, and a Born tensor is that of the atom at its site's listed position, with a row for each direction of the field.", "The structure's stability wasn't tested in HSE06.", "The remaining notes are on the crystal's structure and ground state.", "The gap in r²SCAN is typically 20 to 30% too narrow, by our tests.", "r²SCAN can choose the wrong magnetic order, or give one to a crystal that really has none."], "structure": {"origin_choice": 2, "cell": {"a": 9.913}, "sites": [["Sr", "8a", 0.125, 0.125, 0.125], ["Gd", "16d", 0.5, 0.5, 0.5], ["O", "32e", 0.2661, 0.2661, 0.2661]], "relaxed_in": "r²SCAN", "starting_structure": "a guess, made by putting other elements into a known structure and scaling its cell"}, "values": {"electronic_permittivity": 3.42, "refractive_index": 1.85, "principal_refractive_indices": [1.85, 1.85, 1.85], "birefringence": 0.0, "reflectance_below_the_gap": 0.089, "electronic_polarisability_Å3_per_formula_unit": 13.0, "electronic_permittivity_tensor": [[3.42, 0, 0], [0, 3.42, 0], [0, 0, 3.42]], "born_charges_e": [{"site": "Sr", "mean": 2.48}, {"site": "Gd", "mean": 3.64, "tensor": [[3.64, 0.66, 0.66], [0.66, 3.64, 0.66], [0.66, 0.66, 3.64]]}, {"site": "O", "mean": -2.44, "tensor": [[-2.44, 0.05, 0.05], [0.05, -2.44, 0.05], [0.05, 0.05, -2.44]]}]}, "ground_state": {"method": "r²SCAN", "program": "dft", "energy_above_hull_meV_per_atom": 26, "magnetic_order": "antiferromagnetic"}, "notes_on_the_results": {"notes": ["The remaining notes are on the crystal's structure and ground state.", "The crystal lies 26 meV per atom above another structure of this formula, a measured one (COD 1532402) in space group Pnma."]}, "run_times": {"this_property": ["HSE06 single point (14 atoms, 2×2×2 k-mesh, spin-polarised): 17 s on 16 vCPUs (AMD EPYC).", "HSE06 DFPT permittivity and Born charges with their ground state (14 atoms, 2×2×2 k-mesh, 4×4×4 k-mesh for the field's response in a reduced basis, 2×2×2 k-mesh for the exact exchange in that response, spin-polarised): 28 min on 16 vCPUs (AMD EPYC).", "Together these used 7.7 vCPU-hours."]}}